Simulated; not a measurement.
{"formula": "GdMo2SbO9", "space_group": "C2/c", "property": "band gap", "method": {"name": "HSE06, without phonons or spin–orbit coupling, but for the values that name the coupling", "program": "dft", "known_error": "In our tests on 35 oxides of early transition metals to which it gave over 4 eV, HSE06's gap was always wider than the measured one, mostly an edge of absorption, by 1.0 eV on average."}, "notes": ["The least direct gap is taken within one spin.", "HSE06's band edges were sought on its k-mesh, at points where the ground state's bands lie at or near their edges, and where its own levels pointed to a narrower gap. So a place that symmetry doesn't fix is usually taken from those bands, and is only rough.", "That is with the moments along c, and is only an estimate, since a magnet's band edges may be other states in the two methods.", "Coordinates of k are in the reciprocal axes of the conventional cell.", "The remaining notes are on the crystal's structure and ground state.", "r²SCAN can choose the wrong magnetic order, or give one to a crystal that really has none."], "caution": "The crystal's structure or ground state is in some doubt; see the notes after the results.", "values": {"band_gap_eV": 4.23, "gap_type": "indirect", "valence_top_at": "Γ", "conduction_bottom_at": "near k = (0.42, 0, 0.11)", "least_direct_gap_eV": 4.26, "least_direct_gap_at": "near k = (0.42, 0, 0.11)", "band_gap_with_spin_orbit_eV": 4.22}, "structure": {"cell": {"a": 12.985, "b": 14.243, "c": 10.792, "beta": 123.8}, "sites": [["Gd", "4e", 0, 0.1252, 0.25], ["Gd", "4e", 0, 0.6725, 0.25], ["Mo", "8f", 0.1537, 0.1063, 0.0272], ["Mo", "8f", 0.2468, 0.1877, 0.6964], ["Sb", "8f", 0.1348, 0.4835, 0.5353], ["O", "8f", 0.0183, 0.4422, 0.6005], ["O", "8f", 0.0798, 0.0156, 0.8999], ["O", "8f", 0.0838, 0.213, 0.9367], ["O", "8f", 0.1197, 0.2625, 0.2757], ["O", "8f", 0.1371, 0.0876, 0.1771], ["O", "8f", 0.1404, 0.1638, 0.5075], ["O", "8f", 0.18, 0.2677, 0.7559], ["O", "8f", 0.1886, 0.4083, 0.9248], ["O", "8f", 0.2105, 0.4221, 0.1998]], "relaxed_in": "r²SCAN", "starting_structure": "a calculated one from the Materials Project"}, "ground_state": {"method": "r²SCAN", "program": "dft", "energy_above_hull_meV_per_atom": 0, "band_gap_eV": 3.44, "band_gap_with_spin_orbit_eV": 3.44, "magnetic_order": "ferromagnetic", "kind_of_order_is_decided_in_this_method": false}, "notes_on_the_results": {"notes": ["At their nearest, the two edges' k-points lie 0.29 Å⁻¹ apart.", "Both edges belong to the majority spin.", "The gap with spin–orbit coupling is HSE06's, less the 0.01 eV that the coupling takes from the gap in r²SCAN on this structure.", "The remaining notes are on the crystal's structure and ground state.", "The magnetic order is undecided, since the lowest states are too close to rank with confidence."]}, "run_times": {"this_property": ["HSE06 single point with band energies (52 atoms, 8 k-points, bands at 4 k-points, spin-polarised): 88 s on 32 vCPUs (AMD EPYC)."]}}